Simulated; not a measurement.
{"formula": "Ni8Ge", "space_group": "I4/mmm", "property": "phonon spectrum", "method": {"name": "harmonic phonons by finite displacements in r²SCAN", "program": "The DFT code for the forces and phonopy 4.13 for the interpolation, with our own scripts for the force constants and sums", "known_error": "In our tests on crystals that r²SCAN makes magnetic metals, the highest optical frequency at Γ, without any longitudinal shift, was typically 4% from the measured one and at worst 19% (12 crystals), but it gave a stable ferromagnet (hcp Co) a large imaginary mode in two programs."}, "notes": ["The force constants are from frozen waves at 8 distinct wavevectors, on a superlattice that is at least 14 Å across.", "The k-mesh stands for a supercell 44 Å across, and not the 48 or more that we aim at in a metal, to keep within our limits on one calculation's memory and time.", "The electrons are smeared by 0.15 eV, which weakens any anomaly that comes from the Fermi surface.", "The sums over the modes are given whether or not the crystal survives to each temperature, and leave out anharmonicity, thermal expansion, the electrons' part and the spins' part.", "The k-points can move a metal's low modes far: in our tests a denser mesh raised one by half in one metal, and made a large imaginary one real in another.", "The spectrum is that of this magnetic state, and weak moments that the real metal lacks could hide an instability.", "An instability that the Fermi surface causes between the calculated wavevectors could be missed, as could a weak one to a uniform strain.", "The Debye temperature is that of a Debye spectrum with the same mean frequency, and can lie far from the usual one, which rests on the sound waves.", "The dispersion's lines are in the reciprocal axes of the conventional cell, and run from Γ up to the wave that doubles the primitive cell. A point with * is interpolated, which is least sure for the lowest branches, and can make a real mode imaginary.", "Wavevectors q are in the reciprocal axes of the conventional cell. After ≡ comes the shortest equivalent one.", "The remaining notes are on the crystal's structure and ground state.", "r²SCAN can give a metal moments that are too large, or that the real one lacks, and can choose the wrong order."], "structure": {"cell": {"a": 7.414, "c": 3.525}, "sites": [["Ni", "8h", 0.3329, 0.3329, 0], ["Ni", "8i", 0.3353, 0, 0], ["Ge", "2a", 0, 0, 0]], "relaxed_in": "r²SCAN", "starting_structure": "a calculated one from the Alexandria database"}, "values": {"has_imaginary_modes": false, "highest_frequency_cm-1": 297, "optical_frequencies_at_gamma_cm-1": [157, 157, 169, 169, 175, 177, 177, 185, 185, 185, 190, 192, 245, 249, 249, 249, 250, 250, 253, 258, 264, 266, 266, 272], "frequencies_at_zone_boundary_cm-1": {"q = (0, 0, 1) ≡ (1, 0, 0)": [87, 104, 104, 110, 144, 145, 145, 160, 194, 194, 209, 209, 215, 216, 221, 221, 223, 226, 226, 230, 243, 243, 261, 269, 269, 280, 291], "q = (1/2, 1/2, 0)": [103, 106, 108, 111, 158, 161, 171, 172, 177, 184, 188, 205, 205, 207, 210, 213, 213, 219, 220, 240, 264, 266, 268, 269, 270, 273, 291], "q = (1/2, 0, 1/2)": [130, 132, 137, 141, 144, 145, 154, 154, 156, 158, 183, 186, 187, 191, 201, 202, 221, 236, 244, 244, 266, 268, 269, 273, 276, 277, 297]}, "dispersion_cm-1": {"(ζ, 0, 0)": {"ζ = 0": [0, 0, 0, 157, 157, 169, 169, 175, 177, 177, 185, 185, 185, 190, 192, 245, 249, 249, 249, 250, 250, 253, 258, 264, 266, 266, 272], "ζ = 1/2*": [55, 81, 131, 139, 142, 146, 153, 156, 188, 190, 203, 204, 206, 206, 207, 207, 226, 231, 237, 246, 247, 250, 260, 266, 279, 280, 285], "ζ = 1": [87, 104, 104, 110, 144, 145, 145, 160, 194, 194, 209, 209, 215, 216, 221, 221, 223, 226, 226, 230, 243, 243, 261, 269, 269, 280, 291]}, "(ζ, ζ, 0)": {"ζ = 0": [0, 0, 0, 157, 157, 169, 169, 175, 177, 177, 185, 185, 185, 190, 192, 245, 249, 249, 249, 250, 250, 253, 258, 264, 266, 266, 272], "ζ = 1/4*": [58, 58, 88, 144, 147, 159, 166, 173, 176, 191, 191, 194, 197, 200, 204, 224, 226, 231, 237, 245, 261, 264, 265, 266, 267, 268, 286], "ζ = 1/2": [103, 106, 108, 111, 158, 161, 171, 172, 177, 184, 188, 205, 205, 207, 210, 213, 213, 219, 220, 240, 264, 266, 268, 269, 270, 273, 291]}, "(0, 0, ζ)": {"ζ = 0": [0, 0, 0, 157, 157, 169, 169, 175, 177, 177, 185, 185, 185, 190, 192, 245, 249, 249, 249, 250, 250, 253, 258, 264, 266, 266, 272], "ζ = 1/2*": [132, 132, 134, 140, 140, 143, 148, 149, 149, 157, 172, 174, 182, 182, 227, 227, 227, 230, 235, 255, 263, 264, 264, 278, 278, 280, 286], "ζ = 1": [87, 104, 104, 110, 144, 145, 145, 160, 194, 194, 209, 209, 215, 216, 221, 221, 223, 226, 226, 230, 243, 243, 261, 269, 269, 280, 291]}}, "density_of_states": {"bin_width_cm-1": 20, "percent_of_modes": [0, 0, 0, 1, 2, 4, 7, 10, 11, 14, 12, 8, 7, 18, 6]}, "mean_frequency_cm-1": 202, "mean_frequency_by_element_cm-1": {"Ni": 205, "Ge": 175}, "debye_temperature_of_the_mean_frequency_K": 387, "widest_gap_cm-1": 0, "zero_point_energy_meV_per_atom": 37.5, "vibrational_free_energy_meV_per_atom": {"50 K": 37, "100 K": 35, "200 K": 22, "298 K": -2, "600 K": -118, "1000 K": -331}, "vibrational_entropy_J_per_K_mol_atoms": {"50 K": 1.3, "100 K": 6.9, "200 K": 19.0, "298 K": 27.8, "600 K": 44.5, "1000 K": 57.0}, "isochoric_heat_capacity_J_per_K_mol_atoms": {"50 K": 3.8, "100 K": 13.1, "200 K": 20.8, "298 K": 22.9, "600 K": 24.4, "1000 K": 24.8}, "isochoric_specific_heat_at_298_K_J_per_g_K": 0.381, "mean_on_site_force_constant_N_per_m": {"Ni": 156, "Ge": 143}, "rms_displacement_along_one_axis_at_298_K_Å": {"Ni": 0.067, "Ge": 0.069}, "rms_displacement_along_one_axis_at_0_K_Å": {"Ni": 0.039, "Ge": 0.038}, "rms_displacement_by_axis_at_298_K_Å": {"Ni": {"c": 0.067, "perpendicular to c": 0.067}, "Ge": {"c": 0.066, "perpendicular to c": 0.071}}}, "ground_state": {"method": "r²SCAN", "program": "dft", "energy_above_hull_meV_per_atom": 35, "magnetic_order": "ferromagnetic"}, "notes_on_the_results": {"notes": ["The zone's boundary is listed only where a wave doubles the cell. The softest mode there has 100% of its kinetic energy on Ni, and moves the atoms mostly perpendicular to c. Ni moves furthest.", "The spectrum has no gap wider than 6 cm⁻¹.", "The forces are those of its calculated ferromagnetic order at 0 K."]}, "run_times": {"this_property": ["r²SCAN single point (9 atoms, 648 k-points, spin-polarised): 15 s on 4 vCPUs (AMD EPYC).", "r²SCAN single point, 44 runs (spin-polarised): from 27 s (9 atoms, 648 k-points) to 23 min (54 atoms, 108 k-points) on 16 vCPUs, summing to 5.3 h.", "phonopy, phonon spectrum and thermal properties from given force constants (9 atoms): 2 s on 4 vCPUs (AMD EPYC).", "phonopy, phonon density of states from given force constants (9 atoms): 2 s on 4 vCPUs (AMD EPYC).", "phonopy, phonon dispersion from given force constants (9 atoms): 1 s on 4 vCPUs (AMD EPYC).", "Together these used 84 vCPU-hours."]}}